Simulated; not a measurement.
{"formula": "LiGdCl4", "space_group": "I4_1/a", "property": "band gap", "method": {"name": "HSE06, without phonons or spin–orbit coupling", "program": "dft", "known_error": "In our tests on ten ionic halides to which it gave 4 to 6 eV, HSE06 was 1.1 to 2.6 eV narrower than the measured band gap."}, "notes": ["HSE06's band edges were sought on its k-mesh, at points where the ground state's bands lie at or near their edges, and where its own levels pointed to a narrower gap. So a place that symmetry doesn't fix is usually taken from those bands, and is only rough.", "HSE06 with spin–orbit coupling isn't set up here for magnets.", "Coordinates of k are in the reciprocal axes of the conventional cell.", "The remaining notes are on the crystal's structure and ground state.", "r²SCAN can choose the wrong magnetic order, or give one to a crystal that really has none."], "caution": "The crystal's structure or ground state is in some doubt; see the notes after the results.", "structure": {"origin_choice": 2, "cell": {"a": 6.465, "c": 13.201}, "sites": [["Li", "4a", 0, 0.25, 0.125], ["Gd", "4b", 0, 0.25, 0.625], ["Cl", "16f", 0.1702, 0.0322, 0.7952]], "relaxed_in": "r²SCAN", "starting_structure": "a measured one from the Crystallography Open Database"}, "values": {"band_gap_eV": 5.8, "gap_type": "direct", "valence_top_at": "near k = (0.17, 0.17, 1)", "conduction_bottom_at": "near k = (0.17, 0.17, 1)", "least_direct_gap_eV": 5.8, "band_gap_with_spin_orbit_eV": null}, "ground_state": {"method": "r²SCAN", "program": "dft", "energy_above_hull_meV_per_atom": 1, "band_gap_eV": 3.55, "magnetic_order": "ferromagnetic", "kind_of_order_is_decided_in_this_method": false}, "notes_on_the_results": {"notes": ["Both edges belong to the majority spin.", "The valence bands are as high at Γ, to within 0.01 eV.", "The conduction bands are as low at the zone-boundary point k = (0, 0, 1), to within 0.01 eV.", "The remaining notes are on the crystal's structure and ground state.", "Learned potentials relaxed some other structures of this formula and put them higher, and DFT didn't calculate them, so one may still be lower.", "The magnetic order is undecided, since the lowest states are too close to rank with confidence."]}, "run_times": {"this_property": ["HSE06 single point with band energies (12 atoms, 16 k-points, bands at 4 k-points, spin-polarised): 18 s on 16 vCPUs (AMD EPYC)."]}}